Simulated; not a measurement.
{"formula": "Ni2Ga2Si", "space_group": "P-3m1", "property": "plasma frequency and Fermi velocity", "method": {"name": "r²SCAN", "program": "The DFT code and BoltzTraP2 26.3.1", "known_error": "In our tests on 28 metals, its plasma frequencies missed the measured ones by 13% in the median and were mostly too high, most of all in the magnets Fe and FeSn, at 1.7 and 2.6 times the measured."}, "notes": ["BoltzTraP2 interpolated the bands from 394 irreducible k-points. The sums over the Fermi surface are at 300 K, without spin–orbit coupling. The plasma frequency is Drude's, unscreened. All electrons are taken to have one mean free path λ, which isn't calculated. Correlations that make electrons heavier are left out."], "structure": {"cell": {"a": 3.92, "c": 4.888}, "sites": [["Ni", "2d", "1/3", "2/3", 0.1392], ["Ga", "2d", "1/3", "2/3", 0.6381], ["Si", "1a", 0, 0, 0]], "relaxed_in": "r²SCAN", "starting_structure": "a calculated one from the Alexandria database"}, "values": {"plasma_frequency_eV": 5.51, "rms_fermi_velocity_1e5_m_per_s": 7.93, "resistivity_times_mean_free_path_1e-16_ohm_m2": 13.4, "lowest_plasma_frequency_eV": 4.4, "highest_plasma_frequency_eV": 5.98, "resistivity_times_mean_free_path_along_best_axis_1e-16_ohm_m2": 11.6, "resistivity_times_mean_free_path_along_worst_axis_1e-16_ohm_m2": 19.2}, "ground_state": {"method": "r²SCAN", "program": "dft", "energy_above_hull_meV_per_atom": 22, "magnetic_order": "none"}, "notes_on_the_results": {"notes": ["The plasma frequency is 5.98 eV in the ab plane and 4.40 along c, with a root mean square of 5.51. On their own k-mesh, these sums have 0.24 states per eV and atom at the Fermi level.", "The resistivity times λ is 11.6 × 10⁻¹⁶ Ω m² in the ab plane and 19.2 along c, with a harmonic mean of 13.4."]}, "run_times": {"this_property": ["r²SCAN single point with band energies, 3 runs (5 atoms, 800 k-points): from 9 s (bands at 131 k-points) to 14 s (bands at 320 k-points) on 4 vCPUs (AMD EPYC), summing to 37 s.", "BoltzTraP2, band interpolation and Boltzmann transport, 2 runs (5 atoms, 4 bands): 11 s (131 irreducible k-points) and 11 s (394 irreducible k-points) on 4 vCPUs (Intel Xeon).", "Together these used 3.9 vCPU-minutes."]}}